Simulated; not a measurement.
{"title": "A matched pair for the selective deposition of Mo: Mo(CO)₆, with SiMe₃(NMe₂) as the inhibitor, on W(110) and on Si₃N₄", "precursor": "Mo(CO)₆ [hexacarbonylmolybdenum]", "inhibitor": "SiMe₃(NMe₂) [(dimethylamino)trimethylsilane]", "co-reactant": "H₂ [hydrogen]", "series": ["Selective deposition: each precursor, after SiMe₃(NMe₂) [(dimethylamino)trimethylsilane], on two surfaces. The first is bare W(110), and the second is amorphous Si₃N₄ with 4.3 NH₂ and 4.3 NH per nm²", "Selective deposition: Mo(CO)₆ [hexacarbonylmolybdenum], after each inhibitor, on two surfaces. The first is bare W(110), and the second is amorphous Si₃N₄ with 4.3 NH₂ and 4.3 NH per nm²"], "method": "Plane-wave PAW DFT, on periodic slabs. Learned potentials quenched any glass and proposed the poses and paths, and r²SCAN+rVV10 refined the lowest, so it gives the structures, bond lengths and charges. The other functionals' energies are single points on those structures, with hybrids only where the slab has a gap. A lower pose or path may exist, and only a few sorts of first reaction were searched. On a layer those were up to three sorts at what is left of the surface, and one attack on the inhibitor.", "known_errors": "Such calculations failed our test of whether they predict a measured selectivity. A kinetic rule, which we fixed beforehand, turned their energies into a call of growth on one surface, on the other, or with no selectivity. It was right for 22 of 50 published cases (44%), where always saying “no selectivity” is right for 25. Of the 25 selective cases it got 6 and had 3 backwards, and it called 9 of the other 25 selective. Where all the functionals agreed it was right for 19 of 38. On 24 further cases it got 11, as does that same guess. This tests the slabs, the energies and that rule together, and says nothing of any one energy's accuracy. The simpler comparisons of rates that are given here weren't tested themselves, and neither they nor the methods' agreement should be read as a forecast of whether or where a film grows. Each surface is one small, ideal patch, which is taken to stay as it is. A rate is that of the most reactive site that was found, however scarce, so a face with few such sites can seem as reactive as one with many. Steps, grain boundaries, dirt, later reactions, the precursor's decomposition in the gas and the growth of nuclei are left out, so a ratio of first steps' rates isn't a film's selectivity. This method's transition states missed our check against measurements: r²SCAN+rVV10 put 18 of 19, mostly of small molecules on silicon and metals, lower against the gas than experiments do, and was off by 0.38 eV on average (76% of their mean size, or 3.7 decades in a rate at 250 °C), and rev-vdW-DF2 by 0.30 eV (59%). A second check judged r²SCAN+rVV10's mean errors by pass marks that we fixed beforehand. Its measurements are mostly of small molecules, and its desorptions mostly of weakly bound ones, near 200 K. The 55 free-energy barriers to desorption from metals were 22% off, mostly too high, which passes, but is no better than guessing one value for all (rev-vdW-DF2 was 30% off, mostly too low, and misses). Without Au and Ag r²SCAN+rVV10's error is 32%, which would miss. The 31 on bare oxides and graphite were 18% off, which passes (rev-vdW-DF2 was 29% off, and misses). The 20 prefactors of desorption were 1.5 decades off, mostly too high, which only just passes, but is no better than guessing one value for all. The 16 free-energy barriers to a first reaction on metals were 26% off, mostly too low, which misses (rev-vdW-DF2 was 26% off, mostly too low, and misses). The 14 free-energy barriers to a layer's decomposition on metals were 51% off, mostly too high, which misses, and is no better than guessing one value for all (rev-vdW-DF2 was 50% off, and misses). The worst was four times too high, in a perfect layer that left its fragments no free site, and 3 more layers gave no value. The 10 chances that a precursor reacts at a collision were 4.2 decades off, too high in 8, which misses, and is no better than guessing one value for all (rev-vdW-DF2 was 4.0 decades off, too high in 8, and misses). About half of those references are our estimates from the dose that saturates a face, whereas the calculation is for its best site. The 12 chances that H₂ or CH₄ reacts at a collision with a metal were 1.6 decades off, too high in 12, which passes (rev-vdW-DF2 was 1.0 decades off, too high in 10, and passes). The 43 full layers' densities were 27% off, which misses. On metals the outcome was right for 42 of 43 molecules that react on heating, and 18 of 27 that leave whole, which misses. Another 5 of its slowest cases hadn't ended. No rate was checked for a precursor of Mo, Ru or Hf, on a native oxide, or for any precursor on a layer. The Si₃N₄ slab isn't in its lowest form. The values here count from the slab as it was prepared, unless they say otherwise.", "definitions": "Energies are electronic ones, in eV, with no zero-point term. A binding energy, a top and a reaction energy count from the surface and the molecule apart, and are negative where they lie lower. A reaction's top is its highest saddle, or what stands in for one, and its products may lie higher still. Its barrier is that top above the whole molecule's bound state, as it's given. No barrier was searched between that state and the gas or a path's start, so the desorption barrier is taken as the binding's size. A reaction's values are those of the site where its path was followed, and its product may lie lower at another. A table of the fastest reaction's rates takes each method's own fastest at each temperature. But on a layer each reaction's way in from the gas was followed too, and gives the top where it's the harder step. A layer's loss counts from the intact layer, with any co-reactant apart. It's that of one of the better-held molecules, so a weaker one may go sooner, and the last ones later. A method that has no value for it is given r²SCAN+rVV10's in the fates. Those and the uptakes are a freshly dosed layer's, before any co-reactant. A star marks what is bound to the surface, and ·H a molecule or ligand that has taken up a hydrogen.", "rates": {"about": "Rates are by transition-state theory, from each named method's energies on r²SCAN+rVV10's structures, with a value for each temperature. The spread is the range of the methods' logarithms. rev-vdW-DF2 and optB88-vdW are close kin, so their agreement shows little. Gases are ideal, with their translation, rigid rotation, symmetry number and spin. Calculated vibrations are r²SCAN+rVV10's harmonic ones, of the whole molecule and of the surface's light atoms that it engages. A small imaginary one counts as real, and any under 50 cm⁻¹ is raised to that. Estimated vibrations come from a rule of ours, which turns a gas's rigid motions into soft vibrations and is fitted to calculated ones, so their prefactors are only typical ones. On 919 calculated states, most of them outside that fit, it misses the free energy's thermal part by 12% on average (about 13-fold in a rate at 280 °C), and by far more with bulky ligands, so it's shifted to match a like calculated state where there is one. For a bulky precursor that is bonded or reacting on an insulator's layer, that shift instead comes from fits of ours to how tightly its structure is held, made on about 4,000 calculated states. With each face left out in turn, they miss those states' thermal part by 5% on average (about threefold in a rate at 250 °C). They're less sure in the most crowded states, and at a top that is no saddle. On a conductor's layer the same fits are used, and are less sure, since they were made on insulators. They're corrected there by half of their mean miss on the clean face, for that precursor or else for others. Every site is taken to cover 0.2 nm², to match the calculated one, to ignore its neighbours and to trap each molecule that strikes it while it's empty. Desorption follows from that by detailed balance. “At once” marks a constant over kT/h, about 10¹³ s⁻¹, where this theory fails and no spread is given. A reaction's rate is how fast an unreacted site is converted for good, if that were its only reaction. A product can fall back until its by-product leaves, or until a further step uses it up, which is assumed to take a second. Only the time that a site spends unreacted is counted, unless a reaction's note says otherwise, so a rate can exceed that step's. A reaction with no barrier, whose product lies below the bound molecule, is taken straight from the gas, with no wait as that molecule, so its rate is an upper limit. A layer's group that leaves as a molecule counts as lost only once it's in the gas. An H atom that splits off an arriving molecule on a metal is assumed not to return. The rate includes the wait for a molecule, so it can't exceed the collisions, and methods that all reach that limit may still differ on the barrier. Tunnelling, other conformers and a weakly bound molecule's free gliding are left out, so the spread isn't the whole error. These are single steps on an ideal face, and not rates of growth.", "celsius": [150, 250, 350], "pressures_Pa": {"precursor": 10, "inhibitor": 100, "co-reactant": 100}}, "surfaces": {"W(110)": {"is": "bare W(110)", "work_function_eV": {"r²SCAN+rVV10": 4.99}}, "Si₃N₄": {"is": "amorphous Si₃N₄ with 4.3 NH₂ and 4.3 NH per nm²", "note": "This is one patch of 1.2 nm² of one glass, whose sites differ from each other and from other patches'. Its top has tetrahedra that share an edge, which may be unusually reactive.", "slab's_band_edges_from_the_vacuum_eV": {"r²SCAN+rVV10": {"highest_filled": -4.53, "lowest_empty": -0.76}, "HSE06-D3(BJ)": {"highest_filled": -5.15, "lowest_empty": -0.75}}}}, "precursor_on_the_clean_surfaces": {"W(110)": {"cell": "1.13 nm², 64 atoms before the gas, 3×3 k-points and 540 eV", "doubts": ["Some of these results are doubtful; see the notes after them."], "whole_molecule": {"held_by": "8 bonds between its C and the face's W, 4 bonds between its Mo and the face's W and 4 bonds between its O and the face's W", "shortest_distances_Å": {"its C to the face's W": 2.01, "its Mo to the face's W": 2.74, "its O to the face's W": 2.05}, "its_most_stretched_bond": "Mo–C, by 27%", "bader_charge_of_the_bound_molecule_e": -3.26, "binding_energy_eV": {"r²SCAN+rVV10": -5.52, "rev-vdW-DF2": -4.76, "optB88-vdW": -4.43, "spread": "1.09 eV (20%)"}, "vibrations": "calculated", "desorption": {"log10_prefactor_per_second_at_250_C": 19.9, "log10_rate_constant_per_second": {"r²SCAN+rVV10": [-46.4, -33.7, -25.1], "rev-vdW-DF2": [-37.3, -26.3, -18.9], "optB88-vdW": [-33.3, -23.1, -16.2], "spread": [13.1, 10.6, 8.9]}}}, "fastest_reaction_by_r²SCAN+rVV10_at_250_C": {"equation": "Mo(CO)₆ → Mo(CO)₅* + CO*", "doubts": ["Some of these results are doubtful; see the notes after them."], "sort": "scission of its Mo–CO bond", "lengths_at_its_top_Å": {"Mo–C, parting": 2.58}, "bader_charge_of_the_gas's_atoms_at_its_end_e": -3.26, "reaction_energy_eV": {"r²SCAN+rVV10": -6.22, "rev-vdW-DF2": -5.41, "optB88-vdW": -5.06, "spread": "1.16 eV (19%)"}, "vibrations": "calculated and estimated", "notes_on_the_results": {"doubts": ["A constrained structure stands in for its transition state, so its rate is rough.", "Its reaction energy is that of a lower form of the product, to which no way was calculated."]}}, "notes_on_the_results": {"doubts": ["The bound molecule has a bond far longer than in the gas (Mo–C, by 27%), so it's only loosely called whole."]}}, "Si₃N₄": {"whole_molecule": {"held_by": "1 hydrogen bond between its O and the face's H", "shortest_distances_Å": {"its O to the face's H": 2.25}, "bader_charge_of_the_bound_molecule_e": -0.04, "binding_energy_eV": {"rev-vdW-DF2": -0.41, "optB88-vdW": -0.62, "HSE06-D3(BJ)": -0.67, "ωB97M-V": -0.6}, "vibrations": "calculated", "desorption": {"log10_prefactor_per_second_at_250_C": 16.8, "log10_rate_constant_per_second": {"r²SCAN+rVV10": [11.6, 12.6, "at once"], "rev-vdW-DF2": ["at once", "at once", "at once"], "optB88-vdW": [10.7, 11.9, 12.7], "HSE06-D3(BJ)": [10.1, 11.4, 12.3], "ωB97M-V": [10.9, 12.1, 12.8]}}}, "fastest_reaction_by_r²SCAN+rVV10_at_250_C": {"equation": "Mo(CO)₆ → Mo(CO)₅* + CO", "sort": "loss of its CO to the gas", "lengths_at_its_top_Å": {"Mo–C, parting": 2.66, "Mo–N, forming": 2.89}, "reaction_energy_with_the_by_product_in_the_gas_eV": {"r²SCAN+rVV10": -0.04, "rev-vdW-DF2": 0.04, "optB88-vdW": -0.15, "HSE06-D3(BJ)": -0.2, "ωB97M-V": -0.19, "spread": "0.24 eV"}, "desorption_barrier_of_the_by_product_eV": {"r²SCAN+rVV10": 0.32, "rev-vdW-DF2": 0.29, "optB88-vdW": 0.37, "HSE06-D3(BJ)": 0.35, "ωB97M-V": 0.32, "spread": "0.08 eV (25%)"}, "vibrations": "calculated", "log10_prefactor_per_second_at_250_C": 12.6}, "other_reactions": [{"equation": "Mo(CO)₆ → MoC₆O₆(NH₂)*, with what it took from the face in brackets", "doubts": ["Some of these results are doubtful; see the notes after them."], "r²SCAN+rVV10": {"reaction_energy_eV": -0.6}, "notes_on_the_results": {"doubts": ["Its reaction energy is that of a lower form of the product, to which no way was calculated."]}}]}}, "inhibitor_on_the_clean_surfaces": {"W(110)": {"cell": "1.13 nm², 64 atoms before the gas, 3×3 k-points and 510 eV", "whole_molecule": {"held_by": "1 bond between its N and the face's W", "shortest_distances_Å": {"its N to the face's W": 2.41}, "its_most_stretched_bond": "Si–N, by 6%", "bader_charge_of_the_bound_molecule_e": -0.08, "binding_energy_eV": {"r²SCAN+rVV10": -1.38, "rev-vdW-DF2": -1.11, "optB88-vdW": -1.14, "spread": "0.27 eV (20%)"}, "vibrations": "calculated", "desorption": {"log10_prefactor_per_second_at_250_C": 19.1, "log10_rate_constant_per_second": {"r²SCAN+rVV10": [3.1, 6.2, 8.3], "rev-vdW-DF2": [6.4, 8.8, 10.5], "optB88-vdW": [6.1, 8.6, 10.2], "spread": [3.3, 2.6, 2.2]}}}, "fastest_reaction_by_r²SCAN+rVV10_at_250_C": {"equation": "SiMe₃(NMe₂) → C₅H₁₄NSi* + H*, by C–H scission", "doubts": ["Some of these results are doubtful; see the notes after them."], "sort": "scission of one of its C–H bonds", "lengths_at_its_top_Å": {"C–H, parting": 1.39}, "bader_charge_of_the_gas's_atoms_at_its_end_e": -1.13, "reaction_energy_eV": {"r²SCAN+rVV10": -2.61, "rev-vdW-DF2": -2.16, "optB88-vdW": -2.03, "spread": "0.58 eV (22%)"}, "vibrations": "calculated", "log10_prefactor_per_second_at_250_C": 12.1, "notes_on_the_results": {"doubts": ["Its reaction energy is that of a lower form of the product, to which no way was calculated."]}}, "other_reactions": [{"equation": "SiMe₃(NMe₂) → SiMe₃* + NMe₂*", "doubts": ["Some of these results are doubtful; see the notes after them."], "r²SCAN+rVV10": {"reaction_energy_eV": -2.57}, "notes_on_the_results": {"doubts": ["No path was found.", "On its path the molecule comes near its periodic image, so the values include that contact."]}}]}, "Si₃N₄": {"whole_molecule": {"held_by": "1 hydrogen bond between its N and the face's H", "shortest_distances_Å": {"its N to the face's H": 2.12}, "bader_charge_of_the_bound_molecule_e": 0.01, "binding_energy_eV": {"r²SCAN+rVV10": -0.71, "rev-vdW-DF2": -0.63, "optB88-vdW": -0.85, "HSE06-D3(BJ)": -0.76, "ωB97M-V": -0.79, "spread": "0.22 eV (31%)"}, "vibrations": "calculated", "desorption": {"log10_prefactor_per_second_at_250_C": 17.7, "log10_rate_constant_per_second": {"r²SCAN+rVV10": [10.6, 12.0, 12.9], "rev-vdW-DF2": [11.5, 12.8, "at once"], "optB88-vdW": [9.0, 10.7, 11.8], "HSE06-D3(BJ)": [10.0, 11.5, 12.5], "ωB97M-V": [9.7, 11.3, 12.3], "spread": [2.5, 2.1, null]}}}, "fastest_reaction_by_r²SCAN+rVV10_at_250_C": {"equation": "N–H* + SiMe₃(NMe₂) → N–SiMe₃* + HNMe₂", "sort": "exchange of its NMe₂ with the face's N–H", "lengths_at_its_top_Å": {"N–H, parting": 1.58, "H–N, forming": 1.1, "Si–N, forming": 2.41}, "reaction_energy_with_the_by_product_in_the_gas_eV": {"r²SCAN+rVV10": -0.42, "rev-vdW-DF2": -0.34, "optB88-vdW": -0.43, "HSE06-D3(BJ)": -0.54, "ωB97M-V": -0.44, "spread": "0.20 eV (48%)"}, "desorption_barrier_of_the_by_product_eV": {"r²SCAN+rVV10": 0.5, "rev-vdW-DF2": 0.45, "optB88-vdW": 0.59, "HSE06-D3(BJ)": 0.53}, "vibrations": "calculated", "log10_prefactor_per_second_at_250_C": 11.4}}}, "inhibitor_layers": {"W(110)": {"form": "a layer of SiC₅H₁₄N from SiMe₃(NMe₂), held by C–W and N–W bonds (SiMe₃(NMe₂) → SiC₅H₁₄N* + ½ H₂)", "molecules_in_the_cell": 3, "molecules_per_nm2": 2.0, "height_Å": 5.4, "bonds_to_the_face": {"Si–W": {"for_each_molecule": 0.3, "mean_Å": 3.18}, "C–W": {"for_each_molecule": 2.3, "mean_Å": 2.36}, "N–W": {"for_each_molecule": 1.0, "mean_Å": 2.4}}, "share_of_the_face_hidden_from_above": 0.84, "widest_opening_from_above_Å": 1.4, "widest_opening_with_one_missing_Å": 7.0, "energy_of_adding_the_first_eV": {"r²SCAN+rVV10": -1.63, "rev-vdW-DF2": -1.39, "optB88-vdW": -1.34, "spread": "0.29 eV (18%)"}, "loss_by_heat": {"equation": "C₅H₁₄NSi* → CH₂* + C₄H₁₂NSi*", "doubts": ["Only the scission of one of each molecule's Si–C bonds was searched. Its other bonds may part far sooner.", "Some of these results are doubtful; see the notes after them."], "reaction_energy_eV": {"r²SCAN+rVV10": -0.3, "rev-vdW-DF2": -0.24, "optB88-vdW": -0.12, "spread": "0.18 eV (60%)"}, "vibrations": "calculated and estimated", "log10_rate_of_crossing_its_top_per_molecule_per_second": {"r²SCAN+rVV10": [10.7, 11.0, 11.3], "rev-vdW-DF2": [10.5, 10.9, 11.1], "optB88-vdW": [9.7, 10.2, 10.6], "spread": [1.0, 0.8, 0.7]}, "notes_on_the_results": {"doubts": ["By r²SCAN+rVV10 at 250 °C its product mostly falls back, so its rate of crossing is an upper limit on its decomposing by this path.", "In C₅H₁₄NSi* → CH₂* + C₄H₁₂NSi* nothing was followed to the gas. Its products lie where the path ended, which may be far above their lowest places. So the molecule may decompose nearly as fast as it crosses that top."]}}, "loss_by_H₂": {"equation": "C₅H₁₄NSi* + H₂ → SiMe₃(NMe₂) + H*", "doubts": ["Some of these results are doubtful; see the notes after them."], "reaction_energy_with_the_by_product_in_the_gas_eV": {"r²SCAN+rVV10": 0.5, "rev-vdW-DF2": 0.46, "optB88-vdW": 0.57, "spread": "0.11 eV (22%)"}, "vibrations": "calculated", "log10_rate_per_molecule_per_second": {"r²SCAN+rVV10": [-5.7, -1.5, 0.9], "rev-vdW-DF2": [-3.8, -0.5, 1.5], "optB88-vdW": [-4.0, -0.6, 1.6], "spread": [1.9, 1.0, 0.7]}, "notes_on_the_results": {"doubts": ["Its path passes through a minimum at -1.58 eV in r²SCAN+rVV10, and its rate includes the wait there, with another state's vibrations standing in for that minimum's.", "Its saddle is very loose, or another motion's.", "The layer is crowded, in that its weakest molecule gains 0.3 eV less than a lone one in r²SCAN+rVV10. Any one molecule's loss can relieve that, so a fast loss may only thin the layer."]}}}, "Si₃N₄": {"no_layer": "No layer was built, since by r²SCAN+rVV10 the whole molecule leaves within a second even at 100 °C, and no reaction that was found would leave a lasting product within an hour at 1 kPa and up to 400 °C."}}, "precursor_on_a_full_layer": {"W(110)": {"note": "These take the layer as given, though r²SCAN+rVV10 doesn't show it to stay at 150 or 250 or 350 °C.", "cell": "1.48 nm², with 147 atoms in the slab and its layer, 2×2 k-points and a cutoff of 540 eV", "not_searched": ["No attack on the inhibitor was searched, since none of the usual sorts suits it and this precursor."], "whole_molecule": {"held_by": "no bond or hydrogen bond, going by distances", "shortest_distances_Å": {"its C to an inhibitor's H": 2.66}, "height_of_its_Mo_above_the_undisturbed_layer's_highest_heavy_atom_Å": 2.2, "bader_charge_of_the_bound_molecule_e": -0.07, "binding_energy_eV": {"r²SCAN+rVV10": -0.47, "rev-vdW-DF2": -0.37, "optB88-vdW": -0.61, "spread": "0.24 eV (51%)"}, "vibrations": "estimated", "desorption": {"log10_prefactor_per_second_at_250_C": 16.4, "log10_rate_constant_per_second": {"r²SCAN+rVV10": [12.1, 13.0, "at once"], "rev-vdW-DF2": ["at once", "at once", "at once"], "optB88-vdW": [10.5, 11.6, 12.4]}}}, "notes_on_the_results": {"doubts": ["The whole precursor binds more strongly once it has entered between the inhibitors, which is listed as a reaction."]}}}, "precursor_on_a_layer_with_one_molecule_missing": {"W(110)": {"note": "These take the layer as given, though r²SCAN+rVV10 doesn't show it to stay at 150 or 250 or 350 °C.", "cell": "1.48 nm², with 126 atoms in the slab and its layer, 2×2 k-points and a cutoff of 540 eV", "not_searched": ["No further reaction was searched, since in the learned potential the precursor reacts freely with the face itself."], "whole_molecule": {"held_by": "bonding of its O to the face's W", "shortest_distances_Å": {"its O to the face's W": 2.27}, "height_of_its_Mo_above_the_undisturbed_layer's_highest_heavy_atom_Å": 0.3, "bader_charge_of_the_bound_molecule_e": -0.24, "binding_energy_eV": {"r²SCAN+rVV10": -0.7, "optB88-vdW": -0.79}, "vibrations": "estimated", "desorption": {"log10_prefactor_per_second_at_250_C": 16.8, "log10_rate_constant_per_second": {"r²SCAN+rVV10": [8.8, 10.4, 11.4], "rev-vdW-DF2": [10.6, 11.8, 12.6], "optB88-vdW": [7.8, 9.5, 10.7], "spread": [2.8, 2.3, 1.9]}}}, "fastest_reaction_by_r²SCAN+rVV10_at_250_C": {"equation": "Mo(CO)₆ → Mo(CO)₅* + CO*, where the product has changes beyond this equation (1 more CO parted from the Mo)", "doubts": ["Some of these results are doubtful; see the notes after them."], "sort": "scission of its Mo–CO bond", "reaction_energy_eV": {"r²SCAN+rVV10": -6.32, "rev-vdW-DF2": -5.51, "optB88-vdW": -5.37, "spread": "0.95 eV (15%)"}, "vibrations": "estimated", "notes_on_the_results": {"doubts": ["No barrier was found on the path to its product, so its rate is an upper limit.", "That nothing hinders its way from the gas is the learned potential's finding alone.", "Other bonds changed too, or an inhibitor was pushed up, and the energies include that."]}}, "other_reactions": [{"equation": "Mo(CO)₆ → its products* (Mo–C parted)", "doubts": ["Some of these results are doubtful; see the notes after them."], "r²SCAN+rVV10": {"reaction_energy_eV": -6.25}, "notes_on_the_results": {"doubts": ["No barrier was found.", "That nothing hinders its way from the gas is the learned potential's finding alone."]}}]}}, "comparison": {"about": "These are calculated steps on ideal slabs, and no forecast of whether or where a film grows, even where the methods agree. A rule that we built on such steps called 22 of 50 published cases of selective deposition rightly (44%), where always saying “no selectivity” gets 25. What follows comes from the same states as the rates above. The precursor's uptake is how often an empty site gains it for at least a second. Where the bound molecule stays that long, every collision is assumed to count, less any that a calculated saddle before that state turns back. Otherwise it's the collisions times the chance of its likeliest reaction that leaves its central atom there. It has a range where a product can fall back or carry that atom off, or where the whole molecule, if it ignored its neighbours, would fill most sites but leaves within a second, as the further step that uses that state up takes a second or no time. Where r²SCAN+rVV10 has a by-product leave within that second, its calculated exit is the further step, and gives no range. By our own criterion the inhibitor stays where a lone molecule takes the layer's form within 100 s at 100 Pa, and then can't return to the gas within a second. A form that loses an H to a metal, or an acidic one to a bare metallic nitride's N or a metal's adsorbed O (whose hop to the metal is assumed), stays instead unless it's over 0.2 eV uphill in free energy, with that H adsorbed or gone as H₂ at 0.1 Pa, and always where we lack the H's energy. The layer is then taken to be complete, unless heat removes one of its molecules, or takes one over the top of a scission on a metal (other than a β hydrogen's), within a second, which may only thin it, and the precursor then has no rate. Nor has it where a form that wouldn't last crosses such a top, or loses one of two fragments other than H, sooner than it returns to the gas. Otherwise, where no form stays the surface is taken to be clean, though a few molecules may still break there, and where only another form does, whose layer wasn't calculated, the precursor has no rate. A layer is full by our own cut-off on what a further molecule gains, and a missing molecule's site is as it was before the inhibitor came. Further bonds, cross-links and reactions of a molecule's leftover ligands are left out, and only a few sorts of loss were searched. A form that has given off a by-product is assumed not to return, though on a hydroxylated oxide it might, by taking a neighbouring OH's proton.", "the_inhibitor's_fate": {"W(110)": {"note": "These leave out a possible way of decomposing, which wasn't searched.", "r²SCAN+rVV10": ["thins or decomposes", "thins or decomposes", "thins or decomposes"], "rev-vdW-DF2": ["thins or decomposes", "thins or decomposes", "thins or decomposes"], "optB88-vdW": ["thins or decomposes", "thins or decomposes", "thins or decomposes"]}, "Si₃N₄": {"r²SCAN+rVV10": ["reacts too slowly to stay", "reacts too slowly to stay", "reacts too slowly to stay"], "rev-vdW-DF2": ["reacts too slowly to stay", "reacts too slowly to stay", "reacts too slowly to stay"], "optB88-vdW": ["reacts too slowly to stay", "reacts too slowly to stay", "reacts too slowly to stay"], "HSE06-D3(BJ)": ["reacts too slowly to stay", "reacts too slowly to stay", "reacts too slowly to stay"], "ωB97M-V": ["reacts too slowly to stay", "reacts too slowly to stay", "reacts too slowly to stay"]}}, "log10_of_the_precursor's_uptake_on_W(110)_over_that_on_Si₃N₄": {"without the inhibitor": {"r²SCAN+rVV10": [11.8, 10.3, 9.3], "rev-vdW-DF2": [13.2, 11.5, 10.3], "optB88-vdW": [10.4, 9.2, 8.4], "spread": [2.8, 2.3, 1.9]}}, "at_250_C": {"the inhibitor": "By r²SCAN+rVV10, on W(110) the inhibitor thins or decomposes, and on Si₃N₄ it reacts too slowly to stay. On W(110) heat breaks up a better-held molecule of the layer in very roughly 10^-11 s (C₅H₁₄NSi* → CH₂* + C₄H₁₂NSi*, -0.3 eV), though its fragments may rejoin. What that leaves can differ from the calculated gap. On W(110) H₂ removes a better-held molecule of the layer in very roughly 10^2 s (C₅H₁₄NSi* + H₂ → SiMe₃(NMe₂) + H*, +0.5 eV), which may only thin it, as it's crowded. What that leaves can differ from the calculated gap.", "without the inhibitor": "By r²SCAN+rVV10, on W(110) the precursor binds by 5.5 eV and stays, and is assumed to be taken up at every collision, which is an upper limit, as any barrier on its way in is left out. On W(110) its bound state already has a bond far longer than in the gas, and so is partly reacted. On Si₃N₄ the precursor is taken up by reacting (Mo(CO)₆ → Mo(CO)₅* + CO), at about 10^-6 s⁻¹. Its calculated uptake is at least tenfold faster on W(110) by all 3 methods."}}, "run_times": {"about": "Measured hours of all the calculations that this pair draws on, most of which other records share. A card is a GPU.", "programs": ["dft", "dft", "PET-MAD-S 1.6.0", "simple-dftd3 1.7"], "r²SCAN+rVV10": {"core_hours": 1412.73}, "rev-vdW-DF2": {"core_hours": 135.23}, "optB88-vdW": {"core_hours": 106.68}, "HSE06-D3(BJ)": {"core_hours": 0.08, "card_hours": 0.07}, "ωB97M-V": {"core_hours": 0.18, "card_hours": 0.13}, "searches, and other runs": {"core_hours": 324.7, "card_hours": 0.14}}}